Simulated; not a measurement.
{"formula": "CsAuPuTe3", "space_group": "P2_1/m", "property": "electric field gradients and quadrupole couplings", "method": {"name": "r²SCAN+rVV10", "program": "dft", "known_error": "These runs use the DFT code's usual PAW data, as the ground state did."}, "notes": ["The gradients are for atoms at rest. Vzz is the tensor's principal value of largest size. A coupling is the size of eQVzz/h, for the isotope's tabulated quadrupole moment Q (Stone, IAEA, INDC(NDS)-0833, 2021). A site's number counts its element's sites in the structure's order.", "Spin–orbit coupling is left out, which can move the gradients at and beside Au, Pu and Te. In our tests it moved some heavy elements' by next to nothing, and Bi's in Bi₂Se₃ by over half.", "The gradients are those of the magnetic state, whose order, uneven filling of the orbitals or slight distortion can give a site a gradient or an asymmetry that the structure's symmetry forbids. Where it makes a site's atoms differ, the largest is given. An NQR line leaves out the hyperfine field of that order, which would split it.", "The remaining notes are on the crystal's structure and ground state.", "A partly filled 5f shell has several states in r²SCAN, and a calculation can end in one that is up to 0.1 eV per atom above the lowest, with another gap and another ranking of the magnetic orders. An order of the 5f electrons can distort a crystal far more here than it really does: in our tests it strained a cubic one by 3.5%.", "Spin–orbit coupling, which is left out, splits the 5f bands of plutonium, and may change the band gap markedly.", "Without spin–orbit coupling, a narrow gap in r²SCAN+rVV10 of a compound of Sb, Te, Hg or Tl can be too wide as well as too narrow.", "r²SCAN+rVV10 can choose the wrong magnetic order, or give one to a crystal that really has none."], "caution": "Some of these results are doubtful; see the notes after them.", "values": {"sites": {"Cs": {"Vzz_1e21_V_per_m2": 3.7, "asymmetry": 0.36, "isotope": "133Cs", "quadrupole_coupling_size_MHz": 0.307, "highest_NQR_line_MHz": 0.065}, "Au": {"Vzz_1e21_V_per_m2": 7.94, "asymmetry": 0.78, "Vzz_axis": "towards a neighbouring Te", "isotope": "197Au", "quadrupole_coupling_size_MHz": 105, "highest_NQR_line_MHz": 57.6}, "Pu": {"Vzz_1e21_V_per_m2": null}, "Te1": {"Vzz_1e21_V_per_m2": 24.1, "asymmetry": 0.67}, "Te2": {"Vzz_1e21_V_per_m2": 24.6, "asymmetry": 0.1}}}, "structure": {"cell": {"a": 4.446, "b": 11.437, "c": 8.548, "beta": 104.63}, "sites": [["Cs", "2e", 0.2385, 0.25, 0.5004], ["Au", "2e", 0.5033, 0.25, 0.081], ["Pu", "2a", 0, 0, 0], ["Te", "2e", 0.9169, 0.25, 0.8743], ["Te", "4f", 0.3795, 0.5457, 0.7495]], "relaxed_in": "r²SCAN+rVV10", "starting_structure": "a calculated one from the Alexandria database"}, "ground_state": {"method": "r²SCAN+rVV10", "program": "dft", "energy_above_hull_meV_per_atom": 0, "magnetic_order": "antiferromagnetic", "kind_of_order_is_decided_in_this_method": false}, "notes_on_the_results": {"notes": ["In 10²¹ V/m², Vzz comes out as −17.6 (asymmetry 0.95) at Pu. That isn't given as a value, since the f shell may be partly filled, and this calculation can't be relied on for which of its orbitals are filled.", "The gradient at Au is less sure than the known error says. Those of linear gold(I) were 11 to 38% too small, and those of square-planar gold(III) up to 1.9 mm/s off, most of all where the measured one is near zero.", "Where the asymmetry is near 1, Vzz's sign and axis say little.", "The remaining notes are on the crystal's structure and ground state.", "The crystal's relaxation began in space group Cmcm with 12 atoms in the primitive cell, and didn't keep that symmetry.", "The ground state's moments on plutonium are the spins alone, without the orbital moments that spin–orbit coupling brings. The real moments on plutonium, and their order, may be quite different, or they may vanish."]}, "run_times": {"this_property": ["r²SCAN+rVV10 single point with electric field gradients (24 atoms, 60 k-points, spin-polarised): 3.6 min on 16 vCPUs (Intel Xeon)."]}}